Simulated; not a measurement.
{"formula": "Zn3Co2Fe12O24", "space_group": "Imm2", "property": "relaxed structure and formation energy", "method": {"name": "r²SCAN+U (U = 2.3 eV on Co and 2.5 eV on Fe)", "program": "dft", "known_error": "On oxides and halides with a U in our tests, it missed measured formation enthalpies by 0.03 eV per atom and volumes by 1% on average. Its competing phases and elements may have used any of our builds. Put on one zero, their energies agreed within 0.13 meV per atom in nine of ten, but about one magnetic run in fifty ended in another state."}, "notes": ["A learned potential took the relaxation's first steps, and DFT finished it. No distortion of lower symmetry was looked for, except any that an order of spins or orbitals brings, so the crystal may be unstable against one.", "The hull is built from a list of measured and predicted phases of these elements, in the same method. Most of those were relaxed by a learned potential and then loosely by DFT, which in a few left the potential's cell as it was.", "The energies of the metals with a U, and of O₂, F₂ and Cl₂, each have a shift that is fitted to measured formation enthalpies.", "A label such as Zn1 counts that element's sites, in the structure's order.", "The formation energy is relative to hcp Zn, Co's fitted energy, Fe's fitted energy and O₂'s fitted energy.", "In our tests on oxides, the gap in r²SCAN with a U missed measured ones by 0.5 eV on average, and was about as often too wide as too narrow.", "r²SCAN+U can choose the wrong magnetic order, or give one to a crystal that really has none."], "caution": "Some of these results are doubtful; see the notes after them.", "structure": {"cell": {"a": 5.978, "b": 17.949, "c": 8.401}, "sites": [["Zn", "2a", 0, 0, 0], ["Zn", "4d", 0, 0.3357, 0.0058], ["Co", "4d", 0, 0.1671, 0.2538], ["Fe", "4c", 0.2529, 0, 0.3775], ["Fe", "4d", 0, 0.0801, 0.6301], ["Fe", "4d", 0, 0.2488, 0.6305], ["Fe", "4d", 0, 0.4177, 0.6239], ["Fe", "8e", 0.2503, 0.1662, 0.8772], ["O", "4c", 0.2161, 0, 0.6], ["O", "4c", 0.2711, 0, 0.134], ["O", "4d", 0, 0.0787, 0.3678], ["O", "4d", 0, 0.0908, 0.8684], ["O", "4d", 0, 0.2438, 0.8705], ["O", "4d", 0, 0.2527, 0.3839], ["O", "4d", 0, 0.4015, 0.397], ["O", "4d", 0, 0.4228, 0.8639], ["O", "8e", 0.2268, 0.1665, 0.6367], ["O", "8e", 0.2369, 0.3308, 0.6257]], "relaxed_in": "r²SCAN+U (U = 2.3 eV on Co and 2.5 eV on Fe)", "before_relaxation": {"source": "a calculated one from the Materials Project", "space_group": "Imm2", "cell": {"a": 6.043, "b": 18.116, "c": 8.602}, "sites": [["Zn", "2a", 0, 0, 0], ["Zn", "4d", 0, 0.3349, 0.005], ["Co", "4d", 0, 0.1662, 0.2524], ["Fe", "4c", 0.2555, 0, 0.3801], ["Fe", "4d", 0, 0.0802, 0.6297], ["Fe", "4d", 0, 0.2477, 0.6307], ["Fe", "4d", 0, 0.418, 0.6255], ["Fe", "8e", 0.2495, 0.1659, 0.8757], ["O", "4c", 0.2185, 0, 0.604], ["O", "4c", 0.2697, 0, 0.1389], ["O", "4d", 0, 0.0814, 0.3786], ["O", "4d", 0, 0.0907, 0.8681], ["O", "4d", 0, 0.2436, 0.8673], ["O", "4d", 0, 0.2514, 0.3879], ["O", "4d", 0, 0.4009, 0.4012], ["O", "4d", 0, 0.4227, 0.8638], ["O", "8e", 0.2292, 0.1669, 0.6391], ["O", "8e", 0.2406, 0.3312, 0.6232]]}}, "values": {"formation_energy_eV_per_atom": -1.579, "energy_above_hull_meV_per_atom": 80, "band_gap_eV": 0.63, "density_g_per_cm3": 5.04, "volume_Å3_per_atom": 10.99, "magnetic_order": "ferrimagnetic", "kind_of_order_is_decided_in_this_method": true, "net_moment_μB_per_formula_unit": 32.0, "dimensions_of_bonding": 3, "is_polar": true, "nearest_neighbours_Å": {"Co–O": 1.85, "Fe–O": 1.88, "Zn–O": 1.97}, "neighbours": {"Zn1 and Zn2": "4 O at 1.97 to 2.00 Å [ZnO₄ tetrahedron]", "Co": "4 O (1 at 1.85, 1 at 1.89 and 2 at 1.91 Å) [CoO₄ tetrahedron]", "Fe1, Fe2, Fe3, Fe4 and Fe5": "6 O at 1.88 to 2.20 Å [FeO₆ octahedron, uneven bonds, angles 82 to 102°]", "O1 and O7": "3 Fe at 1.88 to 1.95 Å", "O2, O4, O5, O8 and O9": "1 Zn at 1.97 to 2.00 Å and 3 Fe at 2.01 to 2.06 Å", "O3, O6 and O10": "1 Co at 1.85 to 1.91 Å and 3 Fe at 2.04 to 2.20 Å"}, "shortest_distances_of_other_pairs_Å": {"Fe–Fe": 2.88, "Zn–Fe": 3.42, "Co–Fe": 3.49, "Zn–Co": 3.66}, "lowest_mixture_of_other_formulas": [{"formula": "Fe2O3", "space_group": "R-3c", "share_of_atoms": 0.488, "formation_energy_eV_per_atom": -1.703, "structure_is_from": "the Materials Project"}, {"formula": "ZnFe2O4", "space_group": "Fd-3m", "share_of_atoms": 0.342, "formation_energy_eV_per_atom": -1.705, "structure_is_from": "the Materials Project"}, {"formula": "ZnCo2O4", "space_group": "Fd-3m", "share_of_atoms": 0.171, "formation_energy_eV_per_atom": -1.439, "structure_is_from": "the Materials Project"}], "energy_above_that_mixture_meV_per_atom": 80}, "notes_on_the_results": {"notes": ["Through its 4 O, each Zn shares corners with 12 Fe. Through its 4 O, Co shares corners with 12 Fe. Through their 6 O, Fe1, Fe4 and Fe5 each share edges with 6 Fe, and corners with 3 Zn and 2 Co. Through its 6 O, Fe2 shares edges with 6 Fe, and corners with 3 Zn and 1 Co. Through its 6 O, Fe3 shares edges with 6 Fe, and corners with 3 Zn and 3 Co.", "No other structure of this formula was found to lie lower.", "Occupations of the d shells' natural orbitals, out of 1 for each spin, with U = 2.3 eV on Co and 2.5 eV on Fe: Co, majority 1.00, 0.99 × 4 and minority 1.00, 0.36, 0.29, 0.21, 0.18; Fe1, majority 1.00 × 3, 0.98 × 2 and minority 0.28, 0.25, 0.12, 0.11, 0.07; Fe2, majority 1.00 × 3, 0.99 × 2 and minority 0.30, 0.24, 0.10, 0.09 × 2; Fe3, majority 1.00 × 3, 0.99 × 2 and minority 0.28 × 2, 0.09, 0.08 × 2. Other sites are left out.", "The electrons with a U may settle in several states, and this is the lowest that a search found in this cell.", "Whether the band gap is direct is left open, since the calculated cell is nearly 3 copies of a smaller one, whose bands it folds together."]}, "run_times": {"relaxation_and_ground_state": ["The learned potential PET-OMat, first guess at the structure, which DFT may not use (41 atoms): 13 s on 4 vCPUs (AMD EPYC).", "r²SCAN+U single point, 84 runs (spin-polarised): from 9 s (41 atoms, 24 k-points, light settings) to 6.2 min (41 atoms, 24 k-points) on 16 vCPUs, summing to 72 min.", "r²SCAN+U single point (41 atoms, 16 k-points, spin-polarised, light settings): 47 s on 4 vCPUs (Intel Xeon).", "r²SCAN+U search for the lowest filling of the orbitals, 2 runs (41 atoms, 9 k-points, spin-polarised, light settings): 9.1 to 16 min each on 16 vCPUs (Intel Xeon).", "r²SCAN+U search for the lowest filling of the orbitals (41 atoms, 9 k-points, spin-polarised, light settings): 2.0 min on 4 vCPUs (Intel Xeon).", "r²SCAN+U relaxation, 4 runs (spin-polarised): from 1.9 min (41 atoms, 120 k-points, 8 steps) to 15 min (82 atoms, 60 k-points, 10 steps) on 16 vCPUs, summing to 29 min.", "r²SCAN+U single point, 2 runs (41 atoms, light settings): 2.9 min (16 k-points, spin-polarised) and 4.7 min (24 k-points) on 4 vCPUs (Intel Xeon).", "r²SCAN+U single point (41 atoms, 120 k-points, spin-polarised): 3.6 min on 16 vCPUs (Intel Xeon).", "r²SCAN+U single point with band energies, 3 runs (41 atoms, 120 k-points, spin-polarised): from 78 s (bands at 15 k-points) to 3.4 min (bands at 79 k-points) on 16 vCPUs (Intel Xeon), summing to 6.7 min.", "Together these used 37 vCPU-hours."]}}